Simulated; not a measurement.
{"formula": "SrCuZnF6", "space_group": "C2", "property": "a calculation that gave no result", "of": {"calculation": "magnetocrystalline anisotropy", "settings": {"functional": "r2SCAN", "self-consistent": false}}, "method": {"name": "magnetocrystalline anisotropy, for the crystal as relaxed in r²SCAN+U (U = 3 eV on Cu)", "program": "dft"}, "notes": ["The remaining notes are on the crystal's structure and ground state.", "In our tests on five chlorides and bromides, the gap in r²SCAN with a U was up to 1.5 eV too narrow. We have tested no fluoride, whose gap may be several eV too narrow.", "r²SCAN+U can choose the wrong magnetic order, or give one to a crystal that really has none.", "With a U, an order of the d orbitals can distort a crystal far more than it really does."], "caution": "The crystal's structure or ground state is in some doubt; see the notes after the results.", "structure": {"cell": {"a": 5.2, "b": 9.335, "c": 5.226, "beta": 91.45}, "sites": [["Sr", "2a", 0, 0, 0], ["Cu", "2b", 0, 0.3339, 0.5], ["Zn", "2b", 0, 0.6641, 0.5], ["F", "4c", 0.1378, 0.5054, 0.2837], ["F", "4c", 0.1861, 0.1854, 0.2739], ["F", "4c", 0.1916, 0.8229, 0.2988]], "relaxed_in": "r²SCAN+U (U = 3 eV on Cu)", "starting_structure": "a calculated one from the Alexandria database"}, "ground_state": {"method": "r²SCAN+U", "program": "dft", "energy_above_hull_meV_per_atom": 33, "magnetic_order": "ferromagnetic", "kind_of_order_is_decided_in_this_method": false}, "notes_on_the_results": {"notes": ["The anisotropy is not settled, since second variation couldn't be solved, and self-consistent runs alone aren't made for an order of so low a symmetry. The finest k-mesh has 81 points, with a smearing of 0.05 eV.", "The remaining notes are on the crystal's structure and ground state.", "The crystal's relaxation began in space group P312 with 9 atoms in the primitive cell, and didn't keep that symmetry.", "The magnetic order is undecided, since the lowest states are too close to rank with confidence.", "The gap depends on the order: in r²SCAN+U and on the same k-points, another state, with opposed spins and no net moment, has a gap that is 0.05 eV wider."]}, "run_times": {"this_calculation": ["r²SCAN single point with force-theorem magnetic anisotropy, stopped by an error (9 atoms, 81 k-points, spin-polarised): 23 s on 16 vCPUs (AMD EPYC).", "r²SCAN single point (9 atoms, 81 k-points, spin-polarised): 42 s on 4 vCPUs (AMD EPYC).", "pymatgen, Ewald sums of magnetic dipoles: 1 s on 4 vCPUs (AMD EPYC).", "Together these used 9.0 vCPU-minutes."]}}